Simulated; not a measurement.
{"formula": "K6NbAs3O", "space_group": "P2_13", "property": "refractive index and optical absorption", "method": {"name": "r²SCAN+rVV10 by independent particles, moved to HSE06's gap, without excitons, local fields, phonons or spin–orbit coupling", "program": "dft", "known_error": "In our tests on 54 crystals with direct gaps over 1.2 eV, it missed the refractive index measured below the gap by 3% on average, while Abbe numbers were about a quarter too high, and absorption near the edge was often only half the measured."}, "notes": ["The onsets share the error of HSE06's gap. In our tests on 150 semiconductors to which it gave 1 to 4 eV, HSE06 missed the measured gap by 0.3 eV on average, and was up to about 1 eV too narrow in ionic ones.", "Coordinates of k are in the reciprocal axes of the conventional cell.", "The remaining notes are on the crystal's structure and ground state.", "The gap in r²SCAN+rVV10 is typically 20 to 30% too narrow, by our tests."], "caution": "Some of these results are doubtful; see the notes after them.", "values": {"refractive_index_at_long_wavelengths": 2.38, "electronic_permittivity": 5.66, "refractive_index_at_589_nm": 3.34, "abbe_number": null, "onset_of_direct_absorption_at_1_per_μm_eV": 1.98, "onset_above_band_gap_eV": 0.23, "onset_of_direct_absorption_at_10_per_μm_eV": 2.08, "direct_absorption_at_589_nm_per_μm": 15, "efficiency_of_an_ideal_solar_cell_0.5_μm_thick_by_direct_absorption_percent": 21.0}, "structure": {"cell": {"a": 10.971}, "sites": [["K", "4a", 0.0646, 0.0646, 0.0646], ["K", "4a", 0.3867, 0.3867, 0.3867], ["K", "4a", 0.5977, 0.5977, 0.5977], ["K", "12b", 0.0332, 0.2859, 0.3817], ["Nb", "4a", 0.8221, 0.8221, 0.8221], ["As", "12b", 0.053, 0.2708, 0.8622], ["O", "4a", 0.9182, 0.9182, 0.9182]], "relaxed_in": "r²SCAN+rVV10", "starting_structure": "a measured one from the Crystallography Open Database"}, "ground_state": {"method": "r²SCAN+rVV10", "program": "dft", "energy_above_hull_meV_per_atom": 0, "magnetic_order": "none"}, "notes_on_the_results": {"notes": ["Every transition is moved up by 0.28 eV, which makes the least direct gap 1.80 eV, as in HSE06. The band gap in HSE06 is 1.75 eV, and without phonons nothing is absorbed between the two.", "The transition across r²SCAN+rVV10's least direct gap, at a point near k = (0.06, 0.06, 0.06), is weak: its Kane energy 2|p|²/m is 0.03 eV, as a mean over polarisations. That is summed over the 2 transitions within about 0.03 eV of the lowest. The first transition at that point whose mean Kane energy is 1 eV or more lies 1.03 eV higher.", "Up to 9 eV, the mean ε₂, smoothed by 0.1 eV, has 5 peaks, of which the lowest in energy and the most prominent are 5.5 at 2.6 eV, 6.2 at 3.0 eV, 6.6 at 4.0 eV and 5.8 at 5.3 eV.", "Light of 589 nm lies above the direct gap, so the index there is the real part of a complex one, which we haven't tested and which can change fast with the wavelength. The index rises by 0.1720 from 656 to 486 nm, for an Abbe number of 13.3, which doesn't count, since the crystal absorbs at or near those wavelengths.", "Sunlight (AM1.5G) offers 21.2 mA/cm² above the band gap of 1.75 eV, of which a film 500 nm thick on a mirror, with no reflection at its front, absorbs 15.8 by direct transitions. With only the radiative loss of a perfect absorber with that gap, a film's efficiency would be 21.0%."]}, "run_times": {"this_property": ["HSE06 single point with band energies (44 atoms, 4 k-points, bands at 4 k-points): 56 s on 32 vCPUs (AMD EPYC).", "r²SCAN+rVV10 single point with independent-particle optics (44 atoms, 3×3×3 k-mesh, 486 bands, k·p interpolation between the k-points): 74 s on 16 vCPUs (AMD EPYC).", "r²SCAN+rVV10 single point with independent-particle optics (44 atoms, 3×3×3 k-mesh, 1 k-point for the optics, 102 empty bands): 71 s on 16 vCPUs (AMD EPYC).", "Together these used 69 vCPU-minutes."]}}